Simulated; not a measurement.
{"formula": "Sc6ZnP2Se3", "space_group": "C2/m", "property": "Bader charges", "method": {"name": "r²SCAN, with Bader's analysis of the density", "program": "our DFT code", "known_error": "In our tests on over 100 crystals, our DFT code's and VASP's mean charges of an element differed by 0.01 e in the median, and by about 0.3 e at most, in perchlorates, where our DFT code's match a calculation with all the electrons."}, "notes": ["Sites are numbered by element in the order of the structure's list, and are given only where an element's atoms differ by 0.05 e or more.", "A Bader charge is not an oxidation state: in a salt it's usually smaller, and in an alloy it also counts how the atoms share the space.", "Our own script averages the atoms' charges, and gives any maximum of the density on a bond between two like atoms of a non-metal or metalloid to those atoms.", "Electrons between the atoms, as in an electride, count as an atom's unless the density has a maximum there."], "structure": {"cell": {"a": 16.785, "b": 3.775, "c": 7.763, "beta": 104.34}, "sites": [["Sc", "4i", 0.1648, 0, 0.0948], ["Sc", "4i", 0.1731, 0, 0.5702], ["Sc", "4i", 0.4967, 0, 0.7487], ["Zn", "2a", 0, 0, 0], ["P", "4i", 0.3337, 0, 0.6665], ["Se", "2c", 0, 0, 0.5], ["Se", "4i", 0.3321, 0, 0.1693]], "relaxed_in": "r²SCAN", "starting_structure": "a calculated one from the Alexandria database"}, "values": {"mean_charges_e": {"Sc": 1.62, "Zn": -1.62, "P": -1.9, "Se": -1.44}, "charges_of_unlike_sites_e": {"Sc1": 1.63, "Sc2": 1.67, "Sc3": 1.56}, "mean_basin_volumes_Å3": {"Sc": 11.3, "Zn": 27.8, "P": 27.8, "Se": 29.0}}, "ground_state": {"method": "r²SCAN", "program": "our DFT code", "energy_above_hull_meV_per_atom": 68, "magnetic_order": "none"}, "run_times": {"this_property": ["Our DFT code, r²SCAN single point with Bader charges (12 atoms, 450 k-points): 22 s on 16 vCPUs (AMD EPYC)."]}}